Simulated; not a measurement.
{"series": "Capture at the (+2/+1) level of v_O in β-Ga₂O₃, alone and with a neighbouring defect", "what_changes": "the neighbour", "about": "These values are gathered from the members' own records, and the series may have further members that aren't given here. A pair of members is compared in the methods that have both. The methods disagree on it if two put it in opposite orders, each by more than any stated margin, and it's otherwise too close to tell if one is within that margin. Signs are counted likewise. A percentage is null where the mean size is within the margin. Agreement between methods doesn't show that they're right.", "quantities": [{"quantity": "the level above the valence band, in eV", "methods_and_checks": ["DFT, in supercells of 120 to 224 sites, with the screened hybrid HSE06, r²SCAN with 1/ε∞ of exact exchange (DD-r²SCAN), the middle-range hybrid HISS and plain r²SCAN. Each has its own band edges and its own curves, along the line between the two charges' minima. A small v is a vacancy. HSE06's levels passed their lab check, missing 55 measured ones, mostly in Si, Ge and GaN, by 0.13 eV on average (10% of the gap), while HISS's and r²SCAN's failed it. HSE06's differences within a host missed by 0.14 eV, nearly their own mean size, its only three in oxides were about 0.4 eV too shallow, and no gate oxide or silicon nitride was checked."], "members": [{"member": "v_O–v_O", "note": "It lies on site 1 of O's 3 kinds (3 Ga at a mean 1.91 Å in the crystal) and site 3 of O's 3 kinds (3 Ga at a mean 1.87 Å in the crystal). +1 is never the stable charge.", "HSE06": 3.45, "DD-r²SCAN": 4.17, "HISS": 4.21, "r²SCAN": 2.49}, {"member": "Li_Ga–v_O", "note": "It lies on site 1 of Ga's 2 kinds (4 O at a mean 1.84 Å in the crystal) and site 1 of O's 3 kinds (3 Ga at a mean 1.91 Å in the crystal). Its own record has further notes. It's outside the gap in r²SCAN.", "HSE06": 0.64, "DD-r²SCAN": 1.42, "HISS": 1.23, "r²SCAN": -0.07}, {"member": "Ge_Ga–v_O", "note": "It lies on site 1 of Ga's 2 kinds (4 O at a mean 1.84 Å in the crystal) and site 1 of O's 3 kinds (3 Ga at a mean 1.91 Å in the crystal). +2 is never the stable charge if another defect of the same atoms counts at +3. Its own record has further notes.", "HSE06": 1.58, "DD-r²SCAN": 2.38, "HISS": 2.29, "r²SCAN": 0.72}], "agreement": {"margin": 0.03, "all methods": {"on_each_pair's_order": {"agree": 3, "disagree": 0}}, "DD-r²SCAN against HSE06": {"on_each_member's_sign": {"agree": 3, "disagree": 0}, "on_each_pair's_order": {"agree": 3, "disagree": 0}, "mean_difference": 0.767, "mean_absolute_difference_as_percent_of_the_mean_size": 40.6, "mean_absolute_difference_in_changes_between_members_as_percent_of_their_mean_size": 2.8}, "HISS against HSE06": {"on_each_member's_sign": {"agree": 3, "disagree": 0}, "on_each_pair's_order": {"agree": 3, "disagree": 0}, "mean_difference": 0.687, "mean_absolute_difference_as_percent_of_the_mean_size": 36.3, "mean_absolute_difference_in_changes_between_members_as_percent_of_their_mean_size": 6.0}, "r²SCAN against HSE06": {"on_each_pair's_order": {"agree": 3, "disagree": 0}, "mean_difference": -0.843, "mean_absolute_difference_as_percent_of_the_mean_size": 44.6, "mean_absolute_difference_in_changes_between_members_as_percent_of_their_mean_size": 8.9}}}, {"quantity": "the mean of the two charges' relaxation energies, in eV", "methods_and_checks": ["DFT, in supercells of 120 to 224 sites, with the screened hybrid HSE06, r²SCAN with 1/ε∞ of exact exchange (DD-r²SCAN), the middle-range hybrid HISS and plain r²SCAN. Each has its own band edges and its own curves, along the line between the two charges' minima. A small v is a vacancy. These missed their lab check: 20 in HSE06, mostly in GaN, were too large by 0.17 eV on average (53% of their mean), as an offset and not a factor, though changes within a host were good to 28%."], "members": [{"member": "v_O–v_O", "note": "It lies on site 1 of O's 3 kinds (3 Ga at a mean 1.91 Å in the crystal) and site 3 of O's 3 kinds (3 Ga at a mean 1.87 Å in the crystal). +1 is never the stable charge. HSE06's, DD-r²SCAN's, HISS's and r²SCAN's rest on an extended curve.", "HSE06": 1.27, "DD-r²SCAN": 1.3, "HISS": 1.34, "r²SCAN": 1.19}, {"member": "Li_Ga–v_O", "note": "It lies on site 1 of Ga's 2 kinds (4 O at a mean 1.84 Å in the crystal) and site 1 of O's 3 kinds (3 Ga at a mean 1.91 Å in the crystal). Its own record has further notes. HSE06's and r²SCAN's rest on an extended curve.", "HSE06": 1.2, "DD-r²SCAN": 1.38, "HISS": 1.45, "r²SCAN": 0.74}, {"member": "Ge_Ga–v_O", "note": "It lies on site 1 of Ga's 2 kinds (4 O at a mean 1.84 Å in the crystal) and site 1 of O's 3 kinds (3 Ga at a mean 1.91 Å in the crystal). +2 is never the stable charge if another defect of the same atoms counts at +3. Its own record has further notes.", "HSE06": 1.27, "DD-r²SCAN": 1.36, "HISS": 1.43, "r²SCAN": 1.11}], "agreement": {"margin": 0.03, "all methods": {"on_each_member's_sign": {"agree": 3, "disagree": 0}, "on_each_pair's_order": {"agree": 0}}, "DD-r²SCAN against HSE06": {"on_each_member's_sign": {"agree": 3, "disagree": 0}, "on_each_pair's_order": {"agree": 0}, "mean_difference": 0.1, "mean_absolute_difference_as_percent_of_the_mean_size": 8.0, "mean_absolute_difference_in_changes_between_members_as_percent_of_their_mean_size": 214.3}, "HISS against HSE06": {"on_each_member's_sign": {"agree": 3, "disagree": 0}, "on_each_pair's_order": {"agree": 0}, "mean_difference": 0.16, "mean_absolute_difference_as_percent_of_the_mean_size": 12.8, "mean_absolute_difference_in_changes_between_members_as_percent_of_their_mean_size": 257.1}, "r²SCAN against HSE06": {"on_each_member's_sign": {"agree": 3, "disagree": 0}, "on_each_pair's_order": {"disagree": 0}, "mean_difference": -0.233, "mean_absolute_difference_as_percent_of_the_mean_size": 18.7, "mean_absolute_difference_in_changes_between_members_as_percent_of_their_mean_size": 542.9}}}, {"quantity": "the classical barrier to capturing an electron, in eV, where the level is in the gap and the curves give one under 2.5", "methods_and_checks": ["DFT, in supercells of 120 to 224 sites, with the screened hybrid HSE06, r²SCAN with 1/ε∞ of exact exchange (DD-r²SCAN), the middle-range hybrid HISS and plain r²SCAN. Each has its own band edges and its own curves, along the line between the two charges' minima. A small v is a vacancy. These missed their lab check: half of 16 in HSE06 were 0.12 to 2.3 eV where the measured activation energy is under 0.09, so a high one doesn't show that the real capture is slow."], "members": [{"member": "v_O–v_O", "note": "It lies on site 1 of O's 3 kinds (3 Ga at a mean 1.91 Å in the crystal) and site 3 of O's 3 kinds (3 Ga at a mean 1.87 Å in the crystal). +1 is never the stable charge. HSE06's, DD-r²SCAN's, HISS's and r²SCAN's rest on an extended curve.", "HSE06": 0.05, "DD-r²SCAN": 0.0, "HISS": 0.0, "r²SCAN": 0.09}, {"member": "Li_Ga–v_O", "note": "It lies on site 1 of Ga's 2 kinds (4 O at a mean 1.84 Å in the crystal) and site 1 of O's 3 kinds (3 Ga at a mean 1.91 Å in the crystal). Its own record has further notes. HSE06's is 1.0 to 2.0, by where the extension begins. DD-r²SCAN's and HISS's rest on an extended curve. In HSE06 the range of the electron's barrier includes an extension from a point at which two orbitals seem to mix, which tends to be too high."}, {"member": "Ge_Ga–v_O", "note": "It lies on site 1 of Ga's 2 kinds (4 O at a mean 1.84 Å in the crystal) and site 1 of O's 3 kinds (3 Ga at a mean 1.91 Å in the crystal). +2 is never the stable charge if another defect of the same atoms counts at +3. Its own record has further notes. r²SCAN's rests on an extended curve."}]}, {"quantity": "the classical barrier to capturing a hole, in eV, where the level is in the gap and the curves give one under 2.5", "methods_and_checks": ["DFT, in supercells of 120 to 224 sites, with the screened hybrid HSE06, r²SCAN with 1/ε∞ of exact exchange (DD-r²SCAN), the middle-range hybrid HISS and plain r²SCAN. Each has its own band edges and its own curves, along the line between the two charges' minima. A small v is a vacancy. These missed their lab check: half of 16 in HSE06 were 0.12 to 2.3 eV where the measured activation energy is under 0.09, so a high one doesn't show that the real capture is slow."], "members": [{"member": "v_O–v_O", "note": "It lies on site 1 of O's 3 kinds (3 Ga at a mean 1.91 Å in the crystal) and site 3 of O's 3 kinds (3 Ga at a mean 1.87 Å in the crystal). +1 is never the stable charge."}, {"member": "Li_Ga–v_O", "note": "It lies on site 1 of Ga's 2 kinds (4 O at a mean 1.84 Å in the crystal) and site 1 of O's 3 kinds (3 Ga at a mean 1.91 Å in the crystal). Its own record has further notes. HSE06's and DD-r²SCAN's rest on an extended curve.", "HSE06": 0.07, "DD-r²SCAN": 0.0, "HISS": 0.0}, {"member": "Ge_Ga–v_O", "note": "It lies on site 1 of Ga's 2 kinds (4 O at a mean 1.84 Å in the crystal) and site 1 of O's 3 kinds (3 Ga at a mean 1.91 Å in the crystal). +2 is never the stable charge if another defect of the same atoms counts at +3. Its own record has further notes.", "HSE06": 0.03, "r²SCAN": 0.03}]}]}